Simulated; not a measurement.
{"material": "amorphous SiO₂/largely crystalline HfO₂ with an oxide layer of 75% Nd and 25% Sr", "family": "dipole layers between amorphous silica and largely crystalline hafnia", "design": {"dopant": "Nd", "codopant": "Sr", "share": 25}, "added_cations_1e14_per_cm2": {"Nd": 5.44, "Sr": 1.81}, "method": "Learned potentials made this structure. NEP89 quenched the two films, and PET-MAD relaxed them, and then, with every mass set to 25 u, melted the middle of the stack at 5000 K, held it at 3200 K for 4.5 ps, cooled it to 1400 K in 9 ps and then to 100 K, and relaxed it. r²SCAN in our DFT code at 500 eV (PAW, Γ point, dipole correction) then relaxed it for up to 12 steps, towards 0.12 eV/Å. Atoms tagged 0 stayed where the potentials put them, and those tagged 2 moved as one body. The undoped stacks' and crystalline oxides' values were calculated beforehand in our DFT code, with the same PAW files. A threshold shift is the vacuum step of a blank, which is the same stack with a layer of HfO₂, less this stack's. The learned potential is poor for open 4f shells, so it melted La in place of Nd, and only the DFT relaxation tells the two apart. There Nd is trivalent, with its 4f electrons held in the core, so their levels are left out of the gap.", "check_against_measurements": "This method missed its check: for six elements, differences between mean shifts were 0.32 V off, where 0.25 was allowed and predicting no change gives 0.44. That supports a large change's direction, and not its size. The other quantities are unchecked. No measured shift was compared for Nd. Measured with Sr alone, in other stacks: the most negative of five caps of unknown dose (Kirsch et al., Applied Physics Letters, 2008), whose shifts were 0.25 to 0.6 V in size (Sivasubramani et al., VLSI Symposium 2007).", "limits": "There is no silicon channel, gate metal or fixed charge, and the layer was put at the interface by hand. The potentials have no explicit long-range electrostatics. PET-MAD's energies favour large dipoles more than r²SCAN's do, so it probably exaggerates differences between layers. The slab's free faces can set its gap. The melt's height is fixed by an assumed volume for each oxide, which the added thickness mostly repeats.", "note": "This is one small glass. Its step scatters from glass to glass by 0.6 to 1.2 V, depending on the layer, so only the mean of many is a prediction. A state's shares are as our DFT code divides it among the atoms, and another division would give other shares.", "caution": "Some of these results are doubtful; see the notes after them.", "zero_of_the_shifts": "The blank only adds HfO₂ to HfO₂, which should shift nothing, yet its vacuum step lies 0.26 ± 0.05 V from that of the stack with no layer, for an unknown cause. So the zero of these shifts is unsure by about that much, and those from the blank were mostly more negative than the measured ones.", "threshold_shift_of_all_cells_V": {"mean": -0.916, "standard_error": 0.079, "cells": 127, "mean_from_the_stack_with_no_layer": -0.652}, "r2SCAN": {"vacuum_step_hafnia_less_silica_eV": 0.203, "slab_gap_eV": 3.659, "highest_filled_state_shares": {"O": 0.96, "Si": 0.0, "Hf": 0.04, "Sr": 0.0, "Nd": 0.0}, "lowest_empty_state_shares": {"O": 0.7, "Si": 0.23, "Hf": 0.01, "Sr": 0.04, "Nd": 0.03}, "threshold_shift_V": -1.201, "largest_force_left_eV_per_angstrom": 0.387, "dopants": {"Nd": {"effective_coordination_number": 5.07, "oxygen_bond_angstrom": 2.383, "share_of_its_oxygens_on_Si": 0.26, "share_of_its_oxygens_on_Hf": 0.78}, "Sr": {"effective_coordination_number": 4.1, "oxygen_bond_angstrom": 2.415, "share_of_its_oxygens_on_Si": 0.78, "share_of_its_oxygens_on_Hf": 0.33}}, "Si_O_Si_bridges": 43, "oxygens_on_one_Si": 10, "O_O_bonds": 0}, "structure_from_the_learned_potentials": {"cell_angstrom": [10.5, 10.5, 29.0], "elements": "O O Si Si Si Si O Si O O O Si O O O O O O O O Si Si Si Si O O O O O O O Si O O O O O O Si O Si O O O Si Si Si Si O O Si Si Si O O O Si O O O O O O Si Si Si O O O O O O Hf O O O Hf O Hf O O Hf Hf O Hf O O O O Hf O Hf Hf O O O O O O O O O O O O O O O O Hf O O Hf Hf O Hf O O O O Hf Hf Hf O Hf Hf Hf Hf O O O O O O Hf O O O O Hf Hf O O Hf Sr O Nd O O Nd Sr Nd Nd O O O Nd O O Nd O O O", "tags": "0100001111100111010100100100001000100110110110111110111110110001001100001121112222212221222111221122212121111112122221121212122112112221121121211111111111111111111", "positions_angstrom": [[1.488, 1.186, 6.802], [3.579, 1.39, 9.854], [5.208, 3.607, 6.146], [2.001, 6.512, 8.367], [0.108, 1.765, 7.496], [2.524, 10.424, 6.576], [9.784, 0.917, 11.513], [8.221, 0.733, 11.89], [10.269, 3.482, 11.197], [3.64, 0.662, 12.514], [7.395, 2.112, 11.697], [10.142, 4.735, 7.796], [2.964, 9.984, 8.095], [9.342, 8.283, 10.197], [4.812, 9.679, 10.1], [9.092, 7.823, 12.807], [0.076, 7.246, 5.002], [5.921, 8.729, 12.647], [6.92, 10.474, 6.014], [3.826, 7.863, 11.543], [5.449, 0.636, 6.348], [6.545, 5.991, 6.288], [4.539, 4.33, 13.439], [3.738, 6.014, 6.011], [5.057, 3.62, 7.762], [6.587, 3.63, 9.71], [7.717, 6.801, 5.532], [5.443, 2.107, 5.669], [2.614, 6.814, 5.178], [1.752, 9.341, 5.644], [2.148, 7.153, 9.798], [5.653, 4.68, 8.826], [9.348, 0.839, 6.987], [1.266, 7.563, 7.371], [6.629, 7.966, 10.231], [9.539, 5.99, 6.976], [3.376, 6.123, 7.596], [4.527, 3.31, 14.724], [9.308, 4.72, 10.704], [9.103, 8.836, 6.117], [5.346, 8.54, 11.173], [0.196, 1.786, 9.124], [10.342, 3.314, 7.016], [1.655, 1.89, 11.341], [6.752, 3.525, 11.293], [9.23, 7.217, 5.932], [2.83, 0.738, 11.206], [3.663, 3.649, 16.121], [4.621, 5.274, 9.856], [9.176, 4.551, 9.105], [0.17, 1.97, 10.725], [4.172, 0.146, 8.974], [2.349, 8.251, 10.985], [7.92, 4.681, 11.585], [10.147, 5.993, 11.179], [1.07, 7.955, 11.934], [10.005, 7.599, 11.554], [7.96, 9.428, 8.212], [2.17, 9.833, 10.668], [7.652, 10.24, 10.765], [6.523, 4.466, 5.72], [3.907, 4.44, 5.583], [3.986, 0.092, 5.829], [7.888, 8.952, 9.793], [1.427, 7.761, 5.754], [8.323, 10.082, 6.785], [5.231, 5.729, 13.821], [2.989, 4.582, 13.0], [5.176, 6.732, 5.821], [1.083, 5.178, 8.407], [6.45, 5.825, 7.938], [5.37, 0.556, 7.968], [7.906, 1.563, 19.691], [9.716, 1.348, 18.477], [7.524, 4.261, 22.175], [6.767, 10.209, 15.886], [8.455, 3.848, 16.45], [1.401, 6.188, 18.118], [7.525, 8.042, 23.554], [0.529, 6.795, 21.973], [4.024, 4.267, 22.185], [5.775, 5.378, 22.458], [4.023, 8.045, 23.56], [7.147, 10.066, 18.37], [5.775, 0.134, 22.467], [0.525, 4.266, 22.184], [9.274, 1.496, 23.947], [4.255, 0.486, 15.924], [2.274, 1.501, 23.954], [4.024, 2.797, 23.578], [5.775, 1.498, 23.945], [0.724, 2.263, 17.32], [6.776, 8.454, 16.989], [7.619, 7.404, 18.695], [2.275, 9.193, 23.991], [2.274, 3.946, 23.998], [2.228, 10.494, 20.387], [10.496, 8.646, 18.669], [9.271, 3.941, 23.996], [0.527, 9.52, 22.175], [4.017, 1.548, 21.991], [9.631, 9.69, 16.039], [2.273, 6.751, 23.938], [9.441, 5.582, 20.235], [7.523, 1.543, 21.989], [2.992, 8.524, 18.65], [1.095, 6.083, 14.882], [5.697, 5.066, 20.19], [4.259, 0.332, 18.473], [7.558, 5.26, 19.433], [10.156, 4.115, 17.503], [4.012, 6.796, 21.974], [8.596, 0.603, 15.425], [0.526, 8.043, 23.559], [5.777, 9.189, 23.986], [2.275, 0.139, 22.472], [7.525, 9.516, 22.168], [7.263, 4.968, 17.509], [4.85, 8.097, 16.653], [4.023, 9.52, 22.175], [0.679, 4.898, 19.324], [0.524, 2.796, 23.579], [5.695, 1.177, 17.241], [9.276, 6.746, 23.926], [0.392, 10.312, 19.365], [9.274, 5.377, 22.458], [2.274, 5.383, 22.463], [7.239, 8.864, 20.033], [5.382, 8.06, 19.816], [5.778, 3.943, 23.997], [7.36, 2.134, 16.358], [9.008, 10.335, 20.391], [5.773, 6.749, 23.925], [0.526, 1.548, 21.992], [7.524, 2.794, 23.575], [1.674, 3.071, 18.894], [6.125, 2.107, 19.022], [9.273, 9.186, 23.984], [1.535, 0.41, 17.622], [3.104, 9.749, 16.97], [9.276, 0.133, 22.468], [5.911, 10.452, 20.492], [7.523, 6.79, 21.971], [4.053, 9.582, 19.978], [2.864, 4.114, 10.61], [2.47, 5.096, 20.306], [10.472, 7.613, 16.632], [8.773, 4.731, 14.728], [2.106, 3.125, 15.915], [7.432, 6.654, 13.753], [5.45, 0.336, 13.835], [0.622, 4.153, 14.23], [3.785, 6.404, 18.667], [4.4, 2.884, 17.337], [9.918, 2.235, 15.608], [8.094, 0.411, 13.456], [3.237, 6.92, 14.744], [8.344, 3.4, 19.618], [2.076, 8.554, 15.792], [3.96, 2.968, 19.85], [7.89, 7.446, 15.771], [3.683, 5.25, 16.394], [5.414, 3.653, 12.203]]}, "structure_after_r2SCAN": {"cell_angstrom": [10.5, 10.5, 29.0], "elements": "O O Si Si Si Si O Si O O O Si O O O O O O O O Si Si Si Si O O O O O O O Si O O O O O O Si O Si O O O Si Si Si Si O O Si Si Si O O O Si O O O O O O Si Si Si O O O O O O Hf O O O Hf O Hf O O Hf Hf O Hf O O O O Hf O Hf Hf O O O O O O O O O O O O O O O O Hf O O Hf Hf O Hf O O O O Hf Hf Hf O Hf Hf Hf Hf O O O O O O Hf O O O O Hf Hf O O Hf Sr O Nd O O Nd Sr Nd Nd O O O Nd O O Nd O O O", "tags": "0100001111100111010100100100001000100110110110111110111110110001001100001121112222212221222111221122212121111112122221121212122112112221121121211111111111111111111", "positions_angstrom": [[1.488, 1.186, 6.802], [3.591, 1.389, 9.86], [5.208, 3.607, 6.146], [2.001, 6.512, 8.367], [0.108, 1.765, 7.496], [2.524, 10.424, 6.576], [9.849, 0.784, 11.363], [8.295, 0.708, 11.79], [10.276, 3.422, 11.209], [3.673, 0.586, 12.501], [7.545, 2.098, 11.456], [10.142, 4.735, 7.796], [2.964, 9.984, 8.095], [9.296, 8.166, 10.122], [4.786, 9.652, 10.087], [8.998, 7.707, 12.712], [0.076, 7.246, 5.002], [5.91, 8.66, 12.612], [6.92, 10.474, 6.014], [3.767, 7.874, 11.571], [5.449, 0.636, 6.348], [6.545, 5.991, 6.288], [4.639, 4.374, 13.246], [3.738, 6.014, 6.011], [5.057, 3.62, 7.762], [6.644, 3.659, 9.63], [7.717, 6.801, 5.532], [5.443, 2.107, 5.669], [2.614, 6.814, 5.178], [1.752, 9.341, 5.644], [2.155, 7.174, 9.779], [5.653, 4.68, 8.826], [9.348, 0.839, 6.987], [1.266, 7.563, 7.371], [6.568, 7.929, 10.159], [9.539, 5.99, 6.976], [3.376, 6.123, 7.596], [4.73, 3.434, 14.578], [9.353, 4.684, 10.709], [9.103, 8.836, 6.117], [5.316, 8.491, 11.15], [0.274, 1.82, 9.105], [10.342, 3.314, 7.016], [1.681, 1.873, 11.364], [6.834, 3.505, 11.202], [9.23, 7.217, 5.932], [2.842, 0.71, 11.217], [3.811, 3.836, 15.899], [4.623, 5.271, 9.852], [9.199, 4.53, 9.108], [0.216, 1.93, 10.714], [4.172, 0.146, 8.974], [2.301, 8.266, 10.973], [7.958, 4.675, 11.56], [10.235, 5.936, 11.156], [0.997, 7.998, 11.88], [9.969, 7.538, 11.503], [7.96, 9.428, 8.212], [2.151, 9.844, 10.633], [7.645, 10.148, 10.78], [6.523, 4.466, 5.72], [3.907, 4.44, 5.583], [3.986, 0.092, 5.829], [7.856, 8.885, 9.772], [1.427, 7.761, 5.754], [8.323, 10.082, 6.785], [5.325, 5.798, 13.507], [3.072, 4.576, 12.85], [5.176, 6.732, 5.821], [1.083, 5.178, 8.407], [6.45, 5.825, 7.938], [5.37, 0.556, 7.968], [8.086, 1.779, 19.253], [9.972, 1.556, 18.166], [7.771, 4.542, 21.834], [6.904, 10.406, 15.757], [8.625, 4.025, 16.46], [1.586, 6.428, 17.78], [7.772, 8.323, 23.213], [0.776, 7.076, 21.632], [4.271, 4.548, 21.844], [6.022, 5.659, 22.117], [4.269, 8.326, 23.219], [7.534, 10.347, 18.146], [6.022, 0.414, 22.126], [0.771, 4.547, 21.843], [9.521, 1.777, 23.606], [4.364, 0.76, 15.653], [2.52, 1.782, 23.613], [4.271, 3.078, 23.237], [6.021, 1.779, 23.603], [0.968, 2.465, 17.069], [6.853, 8.666, 16.869], [8.034, 7.63, 18.483], [2.521, 9.474, 23.65], [2.521, 4.226, 23.656], [2.519, 10.709, 20.053], [10.718, 8.902, 18.34], [9.518, 4.222, 23.655], [0.774, 9.801, 21.833], [4.264, 1.829, 21.65], [9.985, 9.964, 15.684], [2.52, 7.032, 23.597], [9.628, 5.67, 19.936], [7.77, 1.824, 21.648], [3.13, 8.676, 18.336], [1.24, 6.292, 14.661], [5.892, 5.304, 19.845], [4.596, 0.272, 18.102], [7.727, 5.596, 19.078], [10.453, 4.364, 17.208], [4.259, 7.077, 21.633], [8.778, 0.792, 15.312], [0.773, 8.324, 23.218], [6.023, 9.47, 23.645], [2.521, 0.42, 22.131], [7.771, 9.797, 21.827], [7.36, 5.382, 17.131], [4.99, 8.219, 16.221], [4.269, 9.801, 21.833], [0.92, 5.135, 19.005], [0.771, 3.077, 23.238], [5.78, 1.438, 16.996], [9.522, 7.027, 23.585], [0.656, 10.526, 19.074], [9.521, 5.658, 22.117], [2.521, 5.664, 22.122], [7.585, 9.123, 19.752], [5.714, 8.246, 19.095], [6.024, 4.224, 23.656], [7.581, 2.295, 16.38], [9.255, 10.616, 20.078], [6.019, 7.03, 23.584], [0.773, 1.829, 21.651], [7.771, 3.075, 23.234], [1.902, 3.3, 18.64], [6.177, 2.232, 18.887], [9.52, 9.467, 23.643], [1.813, 0.64, 17.36], [3.277, 9.908, 16.65], [9.523, 0.414, 22.126], [6.113, 10.516, 20.191], [7.769, 7.071, 21.629], [4.291, 9.648, 19.658], [2.886, 4.009, 10.522], [2.739, 5.371, 19.957], [10.663, 7.852, 16.299], [8.884, 4.871, 14.656], [2.277, 3.32, 15.64], [7.491, 6.616, 13.92], [5.602, 0.319, 13.686], [0.689, 4.316, 14.126], [3.936, 6.606, 18.232], [4.5, 3.115, 17.173], [10.081, 2.442, 15.404], [8.167, 0.544, 13.368], [3.374, 7.054, 14.464], [8.407, 3.648, 18.775], [2.248, 8.742, 15.455], [4.167, 3.303, 19.64], [8.087, 7.797, 15.69], [3.846, 5.443, 16.109], [5.481, 3.548, 12.079]]}, "notes_on_the_results": {"known_limit": "Where our DFT code holds a lanthanide's 4f shell in the core, it uses pslibrary's PAW files with an added f projector. That projector was set by agreement with VASP, so a repeat in VASP isn't wholly independent. "}, "run_times": ["melt and quench of 2 cells with the learned potential PET-MAD, 64 runs (163 atoms): 2,033 to 6,012 s each on 4 vCPUs (AMD EPYC, Intel Xeon).", "r²SCAN relaxation in our DFT code, 127 runs (163 atoms): 137 to 803 s each on 16 vCPUs (AMD EPYC, Intel Xeon).", "HSE06 single point in our DFT code, 4 runs (163 atoms): 498 to 912 s each on 16 vCPUs (AMD EPYC, Intel Xeon)."]}